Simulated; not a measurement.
{"film": "MoSi2", "face": "tetragonal MoSi₂(110)", "precursor": "MoBr4", "co_reactants": ["SiHCl3", "H2"], "about": "A calculated cycle of thermal atomic layer deposition (ALD), in growth on one face of the film itself, so it says nothing of nucleation on another material. Its values are calculated, and use a measurement only where they say so. The precursor and the process may never have been tried, and volatility wasn't calculated. * marks an adsorbed species, (g) a gas and (s) a solid. Formulas show which atoms are joined, and no multiple bonds.", "caveat": "In rev-vdW-DF2's tests of this slab with Cl, CO and an adatom, a finer k-mesh than the energies' moved an energy of adsorption by up to 0.005 eV (0.2%), a wider cell (where the site was the same) by 0.007 eV (0.3%), and more held layers by 0.04 eV (2.1%), where the percentages are of those energies' mean size. The film is taken to be this form of the crystal, though it may grow in another, or be amorphous.", "series": ["Thermal ALD on tetragonal MoSi₂(110) with SiHCl3 and then H2, in which the metal's precursor changes", "Thermal ALD on tetragonal MoSi₂(110) from MoBr4, in which the co-reactant changes", "Thermal ALD from MoBr4 and SiHCl3 and then H2, in which the film or its face changes"], "conditions": "MoBr4 at 10 Pa for 2 s, then SiHCl3 at 100 Pa for 10 s, then H2 at 100 Pa for 10 s, each followed by 5 s in vacuum.", "method": {"slab": "The slab was cut from the crystal at rev-vdW-DF2's lattice (a = 3.215, c = 7.867 Å), and is 6.8 Å thick, with its lowest 50% of atoms held and Mo and Si outermost. In rev-vdW-DF2 its surface energy is 8% above that of the lowest face that was tried, (112), at chemical potentials midway between those of the film's equilibria with its two neighbouring solids.", "dft": "Plane-wave PAW DFT in our DFT code. Each adsorbed fragment and each step was calculated alone on a slab about 11 to 14 Å wide. Learned potentials proposed poses and paths, and rev-vdW-DF2 gave the structures and the adsorbates' harmonic vibrations. r²SCAN+rVV10, optB88-vdW and RPBE are single points on those. optB88-vdW is close kin to rev-vdW-DF2, so their agreement shows little. RPBE has no dispersion, and can leave a molecule unbound on those structures, which acts as a false barrier to its landing, so its kinetics means little for bulky precursors.", "network": "The steps were listed by rule: the loss of each ligand, the scissions of small fragments, chosen transfers of H and of ligands, and the ways to volatile products. A step outside that list may be faster. A metal complex or silane that any of our cycles doses is taken only in the pose in which it lands, even where a step makes it on the face. Some have a form that is lower by 0.2 to about 2 eV, so such a step can be far too slow.", "rates": "Harmonic transition-state theory, on the adsorbates' own modes less a saddle's lowest, with those under 50 cm⁻¹ raised to that, and ideal gases with their full entropy. There's no tunnelling, and equivalent paths count once. Diffusion and a molecule's landing in its adsorbed state are assumed to have no barrier. An atom joins or leaves a solid, with no barrier, as a bare adatom. On a flat face a lone one usually lies well above the solid, so the last ligand may leave more easily at a real step or island. A metal atom can also do so with one of the face's O, as at a kink, and in a further run with one halogen. Either can give etching, which may or may not be real. Where DFT's layers of a compound film's own elements, or of Al or Zn, gather into islands, atoms also pass straight between those and the solids, which can speed etching as well as growth, though a step's values are a lone adatom's. Other atoms first have to leave theirs.", "simulation": "Our own mean-field rate equations, with 15 sites a nm² and nothing fitted to measurements, ran from the clean face for up to 100 cycles. Residues can go on building up for thousands, so even a growth that isn't marked as still changing may later fall, or stop. By-products never return, one with a metal, Si or B but no C or H leaves no faster than its vapour pressure in that functional allows (where it isn't also a reactant, and the calculated solids and 100 Pa of O2 can make it up; RPBE's is often many powers of ten above the others', and can give false etching), and the face keeps its structure. In a cycle, residues stay on top and block the face, and a solid that their chemical potentials favour is only noted. The precursor was also run by itself, on the steps that all its cycles on this face share, and once more with its metal's carbides, nitrides, oxides and phosphides free to grow and one atomic layer of the film within reach. Any carbon of its own can also become graphite, with no barrier, in a third such run, and in no other. In those three its own O, and its N except on a nitride, are crowded as its other fragments are. No other solid has a surface of its own, so the model can miss the growth of an oxide that ends a real window. The cycles ended sooner only where they repeated exactly, or were very slow to integrate. Any others are marked as still changing if their deposit varied by over 5% plus 0.005 atoms a nm² in the last 30, unless they swing. A swing's mean can depend on the time steps. The metal and each calculated compound of the film's two elements can grow, with no barrier to nucleation or to mixing, though a bare metal atom reaches a compound only through its pure solid, and one atomic layer of the earlier film can react in each cycle, or in the whole of a reactant's run by itself. Many windows rest on that depth. Si or B that nothing takes up stays adsorbed, so its dose limits itself by assumption. Bare foreign adatoms that are under 1e-20 a site name no solid, unless the face also holds islands of them, or bare carbon chains.", "crowding": "A fragment's binding weakens as in DFT's layers of it, or of one with the same two or more atoms other than H, and steeply beyond the densest, which a small cell can make too sharp for a large ligand. Any other, and NH3, is raised by the layer's spreading pressure times its van der Waals footprint, and if it's volatile by at most its binding. Any attraction in DFT's layers is left out, unless single atoms gather into islands. A gas with a calculated vapour pressure counts as volatile above 1e-4 Pa, a sharp switch that can itself start or stop the growth. Only this cycle's own layers lend their curves, so another cycle on this face may crowd the same fragment differently. A molecule that may lie on top of the layer takes almost no room, so one that evaporates slowly can pile up past a layer. A metal complex's saddle is raised as its reactants are, and any other by the mean of its two sides. There are no hydrogen bonds between unlike species, so NH3 and H2O are hindered too much. In 5678 of our rev-vdW-DF2 calculations of a fragment or a saddle in a layer of another, made after this rule was chosen, the mean rise was 0.52 eV, and 0.80 eV by this rule, whose mean error was 0.50 eV (77% of the rises' mean size). 40% of those layers were of O, CO, Cl or F, and 75% on pure metals. A full layer can jam, since a step's products need their whole size in it, which can give a false lack of growth. Growth can be very sensitive to those sizes: making one residue 7% smaller cut one cycle's a hundredfold, and giving fragments that differ only in H their own sizes, in place of one, moved some onsets by over 200 K, in several functionals alike. The model also assumes that H crowds only H, that bare metal atoms crowd only each other, that a co-reactant's own O, N, halogen, Si, B, Al or Zn species crowd only each other (but for O beside a halide or oxide precursor), and that all the rest crowd each other. In DFT's layers those groups do crowd each other. The assumption stands in for a real layer's defects and for reactions on top of it, so the groups' amounts can add up to more than a real face holds. One further run has a single group."}, "checks_against_measurements": ["This model missed our pass mark against published processes (70% of each outcome right, and temperatures within 50 K, better than guessing their median and 75% in order). So did an earlier version, whose cases guided its changes. It ran at its own doses, on flat faces, and is fitted to no case, but wasn't built blind to any. Growth counted, self-limited or not, at any temperature that the paper tried, unless one foreign solid stayed favoured. The figures are rev-vdW-DF2's. Its new cases are too few for a pass. Of 6 processes that grew the metal, it grew it in 3, but all of those are just old cases with one more dose. In 6 that grew an oxide or a nitride, it grew no metal, but nothing else either. For 7 precursors, its temperatures of decomposition were a mean 219 K from the published ones (42% of the absolute temperature; +162 K with its sign), or 120 K (23%; +40 K) if their carbon can become graphite, against 85 K for guessing their median. Many of the published ones are only upper bounds, and one is disputed. On the old cases, which are no test of the changes, it grew the metal in 19 of the 24 that did (RPBE in 4, and rev-vdW-DF2 in 2 if every adsorbate crowds every other), and wrongly in 3 of the 11 that didn't. It was off by 78 K (16%; +58 K) in 18 lowest reported temperatures of growth, against 47 K for guessing, and by 267 K (50%; +255 K) in 8 of decomposition, or 126 K (24%; +37 K) with graphite, against 86 K. Temperatures outside 50 to 650 °C count as those ends, and without graphite 9 of the 15 precursors didn't decompose below 650 °C. Most of the processes that grew the metal burn the ligands of Ru, Rh or Ir, and none confirms the model's growth from a chloride, or of a silicide or an aluminide.", "The model also missed our pass mark on published processes for Co, Cu, Ni, Pt, W and four nitrides, with no silicide or aluminide among them. They were listed beforehand, but the model was then changed after runs on closely related cycles, and a few weren't calculated. In rev-vdW-DF2 it grew the metal in 13 of 15 that did (7 if every adsorbate crowds every other, and 4 in RPBE), though two of those were only a Cu precursor's own decomposition. The count stayed at 13 until more of nitrogen's steps were added, which made it 14, but that came after these results had been seen, so the gain is no test. It grew the metal in just 2 of 12 more that had been set aside as poorer tests. It grew a conducting nitride in 2 of 10 that did, and only from 450 °C. Of 28 that gave an oxide, another nitride or nothing, it wrongly grew the conductor in 11 (4 with that crowding), and nothing in 14. With O₂ or O₃ as the only co-reactant, all 12 processes of Co, Cu, Ni and W really gave oxides, but it gave the metal in 7. It was off by a mean 122 K (23% of the absolute temperature; +89 K with its sign) in 11 lowest reported temperatures of growth, most of all on the nitrides, against 79 K for guessing their median. In 11 temperatures of decomposition, many only bounds and none on Cu or Ni, it was off by 264 K (51%; +264 K), or 135 K (26%; +84 K) with graphite, against 66 K. Those figures count as 650 °C the 2 that didn't grow below that, and the 7 that didn't decompose (1 with graphite).", "Against the tabulated enthalpies of 26 whole reactions of 12 precursors (halides, carbonyls and RuO₄), for each molecule of precursor, the mean absolute error was 1.57 eV (47% of the mean size) in rev-vdW-DF2, 1.59 (47%) in r²SCAN+rVV10, 1.94 (57%) in optB88-vdW and 1.76 (52%) in RPBE. Every one was too far uphill in every method, so the methods' spread doesn't show this error. VASP repeated three of them in all but RPBE, and was a further 0.05 to 0.36 eV uphill (2% to 13% of the error). In rev-vdW-DF2, 93 differences between them of over 0.3 eV (5.1 on average) were 15% off, and 95% had the right sign. So rev-vdW-DF2 missed our pass mark (0.5 eV and 15%). For 3 that burn two precursors' ligands, the mean absolute error was 5.53 eV (8.9% of the mean size) in rev-vdW-DF2, 4.46 (7.1%) in r²SCAN+rVV10, 5.67 (9.1%) in optB88-vdW and 4.88 (7.8%) in RPBE. So rev-vdW-DF2 missed our pass mark (the same).", "Against 15 barriers of small molecules on Ru, Rh, Ir and NiAl, derived from measurements (three are those of functionals that match molecular beams, one of them RPBE), the mean absolute error was 0.41 eV (46% of the mean size) in rev-vdW-DF2, 0.50 (55%) in r²SCAN+rVV10, 0.35 (39%) in optB88-vdW and 0.16 (18%) in RPBE. On average rev-vdW-DF2 put the 7 from the gas 0.56 eV (77%) too low, the 5 splittings on the surface 0.29 eV (31%) too low and the 3 recombinations 0.28 eV (22%) too high. In rev-vdW-DF2, 29 differences between them of over 0.2 eV (0.87 on average) were 58% off, and 86% had the right sign. So rev-vdW-DF2 missed our pass mark (0.2 eV and 25%, with differences under 50% off and 85% right in sign). RPBE met it. Trends between faces are barely tested. No measured case had a halogen, a precursor or a large ligand, or was on Mo or a silicide.", "Against 9 binding energies of H, O and small molecules on Ru, Rh and Ir, derived from measurements, the mean absolute error was 0.33 eV (29% of the mean size) in rev-vdW-DF2, 0.49 (43%) in r²SCAN+rVV10, 0.33 (29%) in optB88-vdW and 0.29 (25%) in RPBE. In rev-vdW-DF2, all of them were too strong. RPBE's error is mostly that of NH₃ and two alkanes, which it binds too weakly or not at all. In rev-vdW-DF2, 7 differences between them of over 0.2 eV (0.61 on average) were 25% off, and 100% had the right sign. So rev-vdW-DF2 missed our pass mark (0.2 eV and 25%, with differences under 50% off and 85% right in sign). Trends between faces are barely tested. No measured case had a halogen, a precursor or a large ligand, or was on Mo or a compound."], "this_network": {"fragments": 48, "steps": {"with a saddle": 58, "with no saddle on their lowest proposed path": 5, "with an estimated top": 4, "dropped, since a fragment of theirs falls apart by itself": 2}, "layers": 8}, "how_steps_are_given": "Each functional's list is the reaction energy and the barrier (electronic, in eV), and log10 of the rate constant per second at 200, 300 and 400 °C. All are for the bare face, and count from reactants that lie apart, so crowding changes them. A rate is the constant times each reactant's coverage, and a landing's is for one site at its dose's pressure. The bonds and the prefactor are rev-vdW-DF2's, and the prefactor goes with the electronic barrier at 300 °C. The lists of fastest steps rank only scissions, chosen transfers and desorption, and not additions or most other reverse steps, which may be faster.", "cycle": {"simulation": "rev-vdW-DF2's at 275 °C", "outcome": "self-limited growth", "its last cycle's balance for each Mo atom, to two figures, without traces but with side reactions, which an endless supply of gas can make huge": "MoBr4(g) + 970 SiHCl3(g) → MoSi2(s) + 0.28 SiBr4(g) + 0.14 SiBr3Cl(g) + 0.2 SiBr2Cl2(g) + 2 SiBrCl3(g) + 490 SiCl4(g) + 0.52 SiH2Cl2(g) + 480 SiCl2(g) + 480 H2(g) + 0.1 HCl(g)", "route": "One closed route along that cycle's net flows, for one unit of MoSi2. Others run beside it, so its net reaction needn't be the balance. On balance this route takes up no H2.", "net": {"reaction": "MoBr4(g) + 12 SiHCl3(g) → MoSi2(s) + 4 SiBrCl3(g) + 6 SiCl4(g) + 6 H2(g)", "electronic energy, and free energy at 200, 300 and 400 °C with each gas at 1 bar, in eV": {"rev-vdW-DF2": [-3.33, -4.17, -4.3, -4.44], "r²SCAN+rVV10": [-3.18, -4.02, -4.15, -4.29], "optB88-vdW": [-2.63, -3.47, -3.6, -3.73], "RPBE": [-2.02, -2.86, -2.99, -3.12]}, "agreement": "The functionals agree on the sign at 300 °C, where they differ by up to 1.31 eV, or 35% of its mean size.", "by_other_methods": {"about": "Enthalpy at 298 K, partly from measurement. The gases and the solid's free atoms are in each method, in Gaussians, with rev-vdW-DF2's vibrations. The atoms condense by their elements' measured enthalpies of sublimation (CRC Handbook, 2000), and a compound forms from its elements in rev-vdW-DF2. It has no spin–orbit coupling, whose lowering of a heavy atom would put deposition further downhill. No rate or simulation uses it. Against the tabulated enthalpies of 12 reductions of gaseous halides and oxides by H₂, the mean absolute error was 0.46 eV (20% of the mean size) in ωB97M-V, 0.55 (23%) in ωB97M(2) and 0.35 (15%) in CCSD(T). So ωB97M-V missed our pass mark (0.5 eV and 15%). On the 26 reactions by which the slabs' methods were checked, the mean absolute error was 0.72 eV (21% of the mean size) in ωB97M-V, 0.85 (25%) in ωB97M(2) and 0.32 (9.4%) in CCSD(T). On the 3 that burn ligands, the mean absolute error was 1.68 eV (2.7% of the mean size) in ωB97M-V, 1.68 (2.7%) in ωB97M(2) and 0.32 (2.1%) in CCSD(T) (on the 1 that gave a value). No scored case had Rh or Ir.", "enthalpy_at_25_°C_eV": {"CCSD(T)": -4.6, "ωB97M-V": -4.53, "ωB97M(2)": -4.18}}}, "doses": [{"dose": "MoBr4", "sum": "MoBr4(g) → MoBr4*", "steps": [{"step": "MoBr4(g) → MoBr4*", "rev-vdW-DF2": [-5.46, 0.0, 3.6, 3.6, 3.5], "r²SCAN+rVV10": [-5.47, 0.0, 3.6, 3.6, 3.5], "optB88-vdW": [-5.34, 0.0, 3.6, 3.6, 3.5], "RPBE": [-3.37, 0.0, 3.6, 3.6, 3.5]}]}, {"dose": "SiHCl3", "sum": "MoBr4* + 12 SiHCl3(g) → MoSi2(s) + 4 SiBrCl3(g) + 6 SiCl4(g) + 6 H2(g)", "steps": [{"step": "MoBr4* → MoBr3* + Br*", "rev-vdW-DF2": [0.37, 0.54, 7.3, 8.3, 9.0], "r²SCAN+rVV10": [0.55, 0.55, 8.0, 9.0, 9.7], "optB88-vdW": [0.32, 0.49, 7.9, 8.8, 9.4], "RPBE": [0.2, 0.43, 8.6, 9.3, 9.9], "bonds_at_the_saddle": "Mo–Br 3.72 Å", "log10_prefactor": 13.1}, {"step": "SiHCl3(g) → SiHCl3*", "times": "12", "rev-vdW-DF2": [-1.82, 0.0, 4.8, 4.8, 4.8], "r²SCAN+rVV10": [-1.82, 0.0, 4.8, 4.8, 4.8], "optB88-vdW": [-1.77, 0.0, 4.8, 4.8, 4.8], "RPBE": [-0.67, 0.0, 4.8, 4.8, 4.8]}, {"step": "SiHCl3* → SiCl3* + H*", "times": "12", "rev-vdW-DF2": [0.02, 0.16, 10.7, 11.0, 11.1], "r²SCAN+rVV10": [0.17, 0.23, 10.0, 10.4, 10.6], "optB88-vdW": [0.01, 0.16, 10.7, 10.9, 11.1], "RPBE": [0.16, 0.21, 10.2, 10.5, 10.8], "bonds_at_the_saddle": "Si–H 2.70 Å", "log10_prefactor": 12.3}, {"step": "SiCl3* → SiCl2* + Cl*", "times": "2", "rev-vdW-DF2": [-0.19, 0.05, 12.5, 12.6, 12.7], "r²SCAN+rVV10": [-0.36, 0.0, 13.0, 13.0, 13.0], "optB88-vdW": [-0.2, 0.01, 12.9, 12.9, 13.0], "RPBE": [-0.32, 0.0, 13.0, 13.1, 13.1], "bonds_at_the_saddle": "Si–Cl 2.83 Å", "log10_prefactor": 13.0}, {"step": "MoBr3* → MoBr2* + Br*", "note": "Its lowest proposed path only rose, with no saddle, so the barrier is a lower bound for that path.", "rev-vdW-DF2": [0.1, 0.1, 11.7, 11.8, 11.9], "r²SCAN+rVV10": [0.09, 0.09, 12.3, 12.5, 12.7], "optB88-vdW": [0.08, 0.08, 11.7, 11.9, 11.9], "RPBE": [0.04, 0.04, 11.9, 12.0, 12.1], "log10_prefactor": 12.6}, {"step": "MoBr2* → MoBr* + Br*", "rev-vdW-DF2": [0.61, 1.5, 3.5, 4.9], "r²SCAN+rVV10": [0.71, 1.15, 0.8, 3.0, 4.5], "optB88-vdW": [0.54, 1.8, 3.7, 5.1], "RPBE": [0.33, 1.07, 1.8, 3.7, 5.1], "bonds_at_the_saddle": "Mo–Br 3.48 Å", "log10_prefactor": 13.1}, {"step": "SiCl2* → SiCl* + Cl*", "times": "2", "rev-vdW-DF2": [-0.3, 0.13, 11.4, 11.7, 11.8], "r²SCAN+rVV10": [-0.27, 0.17, 11.0, 11.3, 11.5], "optB88-vdW": [-0.32, 0.12, 11.5, 11.7, 11.9], "RPBE": [-0.35, 0.15, 11.2, 11.5, 11.7], "bonds_at_the_saddle": "Cl–Si 2.73 Å", "log10_prefactor": 12.8}, {"step": "SiCl* → Cl* + Si*", "times": "2", "rev-vdW-DF2": [-0.42, 0.04, 11.9, 12.0, 12.0], "r²SCAN+rVV10": [-0.35, 0.18, 10.4, 10.7, 11.0], "optB88-vdW": [-0.45, 0.02, 12.1, 12.1, 12.2], "RPBE": [-0.19, 0.29, 9.3, 9.8, 10.2], "bonds_at_the_saddle": "Si–Cl 2.66 Å", "log10_prefactor": 12.3}, {"step": "SiCl3* + Cl* → SiCl4*", "times": "6", "rev-vdW-DF2": [0.46, 0.75, 4.3, 5.7, 6.7], "r²SCAN+rVV10": [0.47, 0.72, 4.6, 5.9, 6.9], "optB88-vdW": [0.45, 0.73, 4.5, 5.9, 6.9], "RPBE": [0.51, 0.75, 4.3, 5.7, 6.7], "bonds_at_the_saddle": "Si–Cl 4.05 Å", "log10_prefactor": 12.3}, {"step": "SiCl4* → SiCl4(g)", "times": "6", "rev-vdW-DF2": [1.82, 1.82, -3.1, 0.2, 2.4], "r²SCAN+rVV10": [1.62, 1.62, -0.9, 1.9, 3.9], "optB88-vdW": [1.85, 1.85, -3.3, -0.1, 2.2], "RPBE": [0.37, 0.37, 12.5, 13.0, 13.1], "log10_prefactor": 16.2}, {"step": "MoBr* → Mo* + Br*", "rev-vdW-DF2": [0.62, 0.83, 3.9, 5.4, 6.5], "r²SCAN+rVV10": [0.75, 0.9, 3.2, 4.8, 6.0], "optB88-vdW": [0.63, 0.84, 3.8, 5.3, 6.4], "RPBE": [0.83, 1.0, 2.0, 3.9, 5.2], "bonds_at_the_saddle": "Mo–Br 4.88 Å", "log10_prefactor": 12.7}, {"step": "SiCl3* + Br* → SiBrCl3*", "times": "4", "rev-vdW-DF2": [0.45, 0.7, 4.6, 6.0, 6.9], "r²SCAN+rVV10": [0.46, 0.67, 5.0, 6.2, 7.1], "optB88-vdW": [0.43, 0.67, 4.9, 6.2, 7.1], "RPBE": [0.49, 0.7, 4.7, 6.0, 6.9], "bonds_at_the_saddle": "Si–Br 4.03 Å", "log10_prefactor": 12.1}, {"step": "SiBrCl3* → SiBrCl3(g)", "times": "4", "rev-vdW-DF2": [2.06, 2.06, -4.7, -1.1, 1.5], "r²SCAN+rVV10": [1.87, 1.87, -2.7, 0.6, 2.8], "optB88-vdW": [2.08, 2.08, -5.0, -1.3, 1.2], "RPBE": [0.57, 0.57, 11.1, 12.0, 12.6], "log10_prefactor": 17.0}, {"step": "2 H* → H2*", "times": "6", "rev-vdW-DF2": [-0.14, 0.15, 11.0, 11.3, 11.5], "r²SCAN+rVV10": [-0.21, 0.1, 11.5, 11.7, 11.8], "optB88-vdW": [-0.1, 0.22, 10.3, 10.7, 11.0], "RPBE": [-0.2, 0.11, 11.4, 11.6, 11.8], "bonds_at_the_saddle": "H–H 1.38 Å", "log10_prefactor": 12.6}, {"step": "H2* → H2(g)", "times": "6", "rev-vdW-DF2": [0.61, 0.61, 8.6, 9.6, 10.3], "r²SCAN+rVV10": [0.69, 0.69, 7.7, 8.9, 9.7], "optB88-vdW": [0.55, 0.55, 9.3, 10.1, 10.7], "RPBE": [0.38, 0.38, 11.1, 11.6, 12.0], "log10_prefactor": 15.0}, {"step": "Mo* → Mo(s)", "reaction_energy_eV": {"rev-vdW-DF2": -1.89, "r²SCAN+rVV10": -2.04, "optB88-vdW": -1.8, "RPBE": -1.8}}, {"step": "1/2 Mo(s) + Si* → 1/2 MoSi2(s)", "times": "2", "reaction_energy_eV": {"rev-vdW-DF2": -0.36, "r²SCAN+rVV10": -0.43, "optB88-vdW": -0.25, "RPBE": -0.44}}]}]}, "competing_reactions": {"fastest_steps_of_each_reactant_and_ligand": {"MoBr4*": [{"step": "MoBr4* → MoBr3* + Br*", "values": "as above"}, {"step": "MoBr4* + Si* → MoBr3* + SiBr*", "rev-vdW-DF2": [0.8, 1.08, 1.8, 3.8, 5.2], "r²SCAN+rVV10": [1.05, 1.11, 1.4, 3.5, 5.0], "optB88-vdW": [0.77, 1.05, 2.1, 4.1, 5.4], "RPBE": [0.62, 1.02, 2.4, 4.3, 5.6], "bonds_at_the_saddle": "Mo–Br 3.72 Å, Br–Si 2.65 Å", "log10_prefactor": 13.3}, {"step": "MoBr4* + SiCl3* → MoBr3* + SiBrCl3*", "rev-vdW-DF2": [0.81, -2.8, -0.2, 1.7], "r²SCAN+rVV10": [1.01, 1.41, -2.4, 0.2, 2.1], "optB88-vdW": [0.75, 1.32, -1.5, 1.0, 2.7], "RPBE": [0.68, 1.29, -1.1, 1.3, 3.0], "bonds_at_the_saddle": "Mo–Br 3.50 Å, Br–Si 3.13 Å", "log10_prefactor": 12.6}, {"step": "MoBr4* → MoBr4(g)", "rev-vdW-DF2": [5.46, 5.46, -38.5, -28.6, -21.7], "r²SCAN+rVV10": [5.47, 5.47, -38.7, -28.8, -21.8], "optB88-vdW": [5.34, 5.34, -37.3, -27.6, -20.8], "RPBE": [3.37, 3.37, -16.3, -10.3, -6.0], "log10_prefactor": 19.4}], "SiHCl3*": [{"step": "SiHCl3* → SiHCl2* + Cl*", "rev-vdW-DF2": [-0.27, 0.19, 10.8, 11.1, 11.4], "r²SCAN+rVV10": [-0.12, 0.21, 10.5, 10.9, 11.2], "optB88-vdW": [-0.31, 0.18, 10.9, 11.3, 11.5], "RPBE": [-0.05, 0.2, 10.7, 11.1, 11.3], "bonds_at_the_saddle": "Cl–Si 3.35 Å", "log10_prefactor": 12.8}, {"step": "SiHCl3* → SiCl3* + H*", "values": "as above"}, {"step": "SiHCl3* → SiHCl3(g)", "rev-vdW-DF2": [1.82, 1.82, -2.5, 0.8, 3.0], "r²SCAN+rVV10": [1.82, 1.82, -2.5, 0.8, 3.1], "optB88-vdW": [1.77, 1.77, -1.9, 1.2, 3.4], "RPBE": [0.67, 0.67, 9.8, 10.9, 11.7], "log10_prefactor": 16.8}], "H2*": [{"step": "H2* → 2 H*", "rev-vdW-DF2": [0.14, 0.29, 10.7, 11.1, 11.4], "r²SCAN+rVV10": [0.21, 0.31, 10.4, 10.9, 11.2], "optB88-vdW": [0.1, 0.32, 10.4, 10.8, 11.2], "RPBE": [0.2, 0.31, 10.5, 10.9, 11.2], "bonds_at_the_saddle": "H–H 1.38 Å", "log10_prefactor": 13.6}, {"step": "H2* → H2(g)", "values": "as above"}, {"step": "H2* + Br* → HBr* + H*", "rev-vdW-DF2": [1.39, 1.39, -1.6, 0.8, 2.5], "r²SCAN+rVV10": [1.48, 1.48, -2.6, 0.0, 1.8], "optB88-vdW": [1.4, 1.4, -1.8, 0.6, 2.4], "RPBE": [1.39, 1.39, -1.7, 0.7, 2.5], "bonds_at_the_saddle": "H–H 1.99 Å, H–Br 1.48 Å", "log10_prefactor": 13.0}]}, "the_precursor_alone": {"about": "One dose and purge of the precursor on the clean face at 400 °C, in rev-vdW-DF2's simulation.", "gases_given_off_less_taken_up_per_nm2": {"MoBr4(g)": -10, "SiBr4(g)": 5.5, "MoBr3(g)": 0.99}, "left_on_each_nm2": {"MoBr4*": 2.3, "SiBr3*": 1.2, "SiBr4*": 0.46, "SiBr2*": 0.075}, "doubt": "For its gases to leave at 400 °C, the model's crowding has to weaken their binding: MoBr3's by at least 2.5 eV. On a real face they may stay, or react in another way.", "one_of_its_routes": "MoBr4(g) → MoBr4*", "steps": [{"step": "MoBr4(g) → MoBr4*", "values": "as above"}]}, "by_thermodynamics": {"about": "Each reactant's most favourable overall reaction by itself or with the film, whatever its rate, among the calculated solids and this network's gases, by rev-vdW-DF2's free energy at 300 °C.", "MoBr4": {"reaction": "8/7 MoSi2(s) + MoBr4(g) → 3/7 Mo5Si3(s) + SiBr4(g)", "electronic energy, and free energy at 200, 300 and 400 °C with each gas at 1 bar, in eV": {"rev-vdW-DF2": [-1.67, -1.53, -1.5, -1.47], "r²SCAN+rVV10": [-1.31, -1.28, -1.25], "optB88-vdW": [-1.63, -1.49, -1.46, -1.43], "RPBE": [-1.31, -1.17, -1.14, -1.11]}}, "SiHCl3": {"reaction": "SiHCl3(g) → 1/4 Si(s) + 3/4 SiCl4(g) + 1/2 H2(g)", "electronic energy, and free energy at 200, 300 and 400 °C with each gas at 1 bar, in eV": {"rev-vdW-DF2": [-0.01, -0.08, -0.09, -0.1], "r²SCAN+rVV10": [0.0, -0.07, -0.08, -0.09], "optB88-vdW": [0.0, -0.06, -0.07, -0.09], "RPBE": [0.08, 0.01, 0.0, -0.01]}, "agreement": "The functionals disagree on the sign at 300 °C, where they differ by up to 0.09 eV."}, "H2": "none"}, "decomposition_in_the_gas": {"method": "Single points in Gaussian bases in our DFT code, on PBE0-D3(BJ) structures, for the single steps that a search with the learned potential OrbMol-v2 found likeliest. Saddles have transition-state theory's rates, and bonds that break without one a ceiling, from rejoining at every collision. The rates are for 10 Pa of the vapour in 100 Pa of N2, and are forward ones alone, so less is lost where the products rejoin. Surfaces, chains and routes of several steps aren't counted, and can be far faster. Against 5 measured rates of silanes' and aluminium alkyls' eliminations at high pressure, the rates were off by a mean factor of 18.1 in ωB97M-V, 19.8 in PBE0-D3(BJ) and 86.0 in r²SCAN-D4. As free-energy barriers, in ωB97M-V, 8 differences between them of over 0.2 eV (0.68 on average) were 29% off, and 100% had the right sign. So ωB97M-V missed our pass mark (tenfold, with differences under 50% off and 85% right in sign). No transition metal's rate was checked, nor the slowing at low pressure. These rates aren't in the simulation.", "MoBr4": {"fastest_at_400_°C": "MoBr4 → MoBr3 + Br", "log10 of a ceiling on the calculated channels' forward rate per second at 200, 300 and 400 °C": {"ωB97M-V": [-12.1, -7.7, -4.7], "PBE0-D3(BJ)": [-14.4, -9.6, -6.3], "r²SCAN-D4": [-16.7, -11.4, -7.8], "ωB97M(2)": [-14.8, -9.8, -6.5], "CCSD(T)": [-13.7, -9.0, -5.8]}}, "SiHCl3": {"fastest_at_400_°C": "SiHCl3 → SiCl2 + HCl", "log10 of the calculated channels' forward rate per second at 200, 300 and 400 °C": {"ωB97M-V": [-18.0, -12.5, -8.6], "PBE0-D3(BJ)": [-16.2, -11.0, -7.4], "r²SCAN-D4": [-15.6, -10.5, -7.0], "ωB97M(2)": [-18.8, -13.1, -9.2], "CCSD(T)": [-18.4, -12.8, -8.9]}}, "H2": {"fastest_at_400_°C": "H2 → 2 H", "log10 of a ceiling on the calculated channels' forward rate per second at 200, 300 and 400 °C": {"ωB97M-V": [-39.8, -31.6, -25.8], "PBE0-D3(BJ)": [-38.0, -30.1, -24.5], "r²SCAN-D4": [-39.4, -31.3, -25.6], "ωB97M(2)": [-39.8, -31.6, -25.8], "CCSD(T)": [-40.2, -31.9, -26.1]}}}}, "simulated_growth": {"about": "Simulated every 25 °C. Growth is the metal's atoms a nm² in the last cycle, and counts from 0.15. It's unlimited, as in chemical vapour deposition, if it's over 30 or if a dose of the precursor by itself still deposits over a quarter as much after 200 to 1,900 s of it, on the shared steps, which lack any traps or routes that this cycle's add. That deposit may then still be changing, by tenfold or more. What one reactant deposits otherwise is named at about that share, and etching is a net loss of the metal. Such rates assume an endless supply of gas. Self-limited growth needn't be saturated, since the cycle may clear the residues that stop a reactant by itself. A window is where growth is self-limited, the metal's share of the deposit is within 9 at.% of the film's, the precursor doesn't go on depositing with its residues, and no foreign solid is named. One is named only if it's favoured at the end of every dose (in unlimited growth, of the precursor's), among the elements and the incomplete set of compounds, nearly all binary, that were calculated. The face also has to hold over one atom a nm² of each of its foreign elements, even if only in whole ligands, so a solid may be favoured within a window too. Of several, the one that gains most for each of its atoms is named, though another may be more stable. All four functionals put every checked deposition from a halide, a carbonyl or RuO4 too far uphill, by about half of its enthalpy's mean size, so a lack of growth, or etching, may be false even where they agree.", "doubt": "Any metal from the precursor by itself grows at this compound face's rates, though it would soon cover the face, so such growth may be false. MoBr3 leaves as fast as its vapour pressure in the model allows at 350 to 400 °C in rev-vdW-DF2; 400 to 500 °C in r²SCAN+rVV10; 375 to 425 °C in optB88-vdW. That rate is an upper bound, and the pressure can be several powers of ten off, so any etching, onset or end of growth there is unsure. In rev-vdW-DF2 at 350 to 400 °C a dose converts or removes nearly all of the main solid in the one layer within reach, so with a deeper reach it might go on.", "rev-vdW-DF2": {"outcomes": {"50 to 125 °C": "no growth of MoSi2", "350 to 600 °C": "self-limited growth; a dose converts or removes nearly all of the main solid within reach, so the amounts may depend on that assumed depth", "625 to 650 °C": "unlimited growth; a dose converts or removes nearly all of the main solid within reach, so the amounts may depend on that assumed depth"}, "°C": [100, 150, 200, 250, 300, 350, 400], "Mo in a cycle": [0, 0.26, 0.76, 5.0, 7.9, 16, 18], "Si in a cycle": [0.0074, 0.52, 1.5, 9.9, 16, 32, 35], "Mo from the precursor alone": [0, 0.013, 0, 0.019, 0.013, 0, 0], "at_125_°C_where_the_cycles_give_no_growth": {"left_on_each_nm2": {"Si*": 12, "MoBr4*": 2.8, "SiCl*": 0.37, "SiBr2Cl*": 0.1}, "most_limiting_step": "MoBr2* → MoBr* + Br*, in the dose and purge of H2. Made ten times faster both ways, it raises the growth a few cycles later from 0.082 to 0.18, the most of 26 tried that pile up no residue. Over the last 20 of 200 more cycles the mean growth is 0.18 with that haste, and 0.082 without."}}, "r²SCAN+rVV10": {"outcomes": {"50 to 200 °C": "no growth of MoSi2", "425 to 650 °C": "self-limited growth; a dose converts or removes nearly all of the main solid within reach, so the amounts may depend on that assumed depth"}, "°C": [100, 150, 200, 250, 300, 350, 400], "Mo in a cycle": [0, 0.0073, 0.078, 0.35, 2.4, 6.7, 11], "Si in a cycle": [0, 0.015, 0.16, 0.7, 4.7, 13, 22], "Mo from the precursor alone": [0, 0, 0.0053, 0, 0.0065, 0, 0.014], "at_200_°C_where_the_cycles_give_no_growth": {"left_on_each_nm2": {"Si*": 12, "MoBr4*": 2.6, "SiCl*": 0.36}}}, "optB88-vdW": {"outcomes": {"50 to 100 °C": "no growth of MoSi2", "325 to 600 °C": "self-limited growth; a dose converts or removes nearly all of the main solid within reach, so the amounts may depend on that assumed depth", "625 to 650 °C": "unlimited growth; a dose converts or removes nearly all of the main solid within reach, so the amounts may depend on that assumed depth"}, "°C": [100, 150, 200, 250, 300, 350, 400], "Mo in a cycle": [0.031, 0.47, 2.0, 6.2, 12, 17, 20], "Si in a cycle": [0.062, 0.95, 4.0, 12, 24, 34, 40], "Mo from the precursor alone": [0.0069, 0.0066, 0.012, 0, 0, 0, 0], "at_100_°C_where_the_cycles_give_no_growth": {"left_on_each_nm2": {"Si*": 11, "MoBr4*": 2.9, "SiCl*": 0.83, "SiBrCl2*": 0.13}, "most_limiting_step": "MoBr2* → MoBr* + Br*, in the dose and purge of H2. Made ten times faster both ways, it raises the growth a few cycles later from 0.031 to 0.076, the most of 24 tried that pile up no residue. Over the last 20 of 200 more cycles the mean growth is 0.076 with that haste, and 0.031 without."}}, "RPBE": {"outcomes": {"50 to 150 °C": "no growth of MoSi2", "275 to 350 °C": "self-limited growth; a dose converts or removes nearly all of the main solid within reach, so the amounts may depend on that assumed depth", "375 to 425 °C": "self-limited growth, off the film's composition; a dose converts or removes nearly all of the main solid within reach, so the amounts may depend on that assumed depth", "450 to 650 °C": "etching; a dose converts or removes nearly all of the main solid within reach, so the amounts may depend on that assumed depth"}, "°C": [100, 150, 200, 250, 300, 350, 400], "Mo in a cycle": [0.041, 0.11, 3.2, 6.7, 8.6, 7.8, 3.6], "Si in a cycle": [0.082, 0.22, 6.4, 13, 17, 15, 1.9], "Mo from the precursor alone": [0, 0.0053, 0, 0, 0.0063, 0.081, 0.23], "at_150_°C_where_the_cycles_give_no_growth": {"left_on_each_nm2": {"Si*": 12, "MoBr4*": 2.0, "MoBr3*": 0.15, "MoBr2*": 0.12}, "most_limiting_step": "SiCl3* + Br* → SiBrCl3*, in the dose and purge of SiHCl3. Its barrier on the bare face is 0.70 eV. Made ten times faster both ways, it raises the growth a few cycles later from 0.11 to 0.63, the most of 32 tried that pile up no residue. Over the last 20 of 200 more cycles the mean growth is 0.63 with that haste, and 0.11 without."}}, "rev-vdW-DF2, if a metal atom can join or leave the film with one halogen, as at a kink": {"50 to 125 °C": "no growth of MoSi2", "325 to 525 °C": "self-limited growth; a dose converts or removes nearly all of the main solid within reach, so the amounts may depend on that assumed depth", "550 to 600 °C": "unlimited growth; a dose converts or removes nearly all of the main solid within reach, so the amounts may depend on that assumed depth", "625 to 650 °C": "unlimited growth"}}, "one_simulated_cycle": {"about": "Cycle 3 of rev-vdW-DF2's simulation at 275 °C, on each nm². Only the largest amounts are given.", "doses": [{"dose": "MoBr4", "gases_given_off_less_taken_up": {"MoBr4(g)": -6.5, "SiBr4(g)": 1.8}, "left_after_its_purge": {"SiBr3*": 2.5, "MoBr4*": 2.5, "SiBr2*": 0.62}, "change_in_solids": {"MoSi2(s)": 3.2, "Mo5Si3(s)": 0.16}}, {"dose": "SiHCl3", "gases_given_off_less_taken_up": {"SiHCl3(g)": -6300, "SiCl4(g)": 3200, "H2(g)": 3200, "SiCl2(g)": 3100, "SiBrCl3(g)": 13, "SiH2Cl2(g)": 3.4, "SiBr2Cl2(g)": 1.3}, "left_after_its_purge": {"Si*": 12, "SiCl*": 0.41, "Cl*": 0.22}, "change_in_solids": {"MoSi2(s)": 3.3, "Mo5Si3(s)": -0.16}}, {"dose": "H2", "gases_given_off_less_taken_up": {"HCl(g)": 0.64, "H2(g)": -0.32}, "left_after_its_purge": {"Si*": 12}, "change_in_solids": {}}]}, "simulated_window_up_to_400_°C": {"rev-vdW-DF2": "150 to 400 °C", "r²SCAN+rVV10": "225 to 400 °C", "optB88-vdW": "125 to 400 °C", "RPBE": "175 to 350 °C", "agreement": "All have one, and share 225 to 350 °C.", "rev-vdW-DF2, if every adsorbate crowds every other": "350 to 400 °C", "rev-vdW-DF2, if a metal atom can join or leave the film with one halogen, as at a kink": "150 to 400 °C", "self-limited growth, without the window's other conditions": {"rev-vdW-DF2": "150 to 400 °C", "r²SCAN+rVV10": "225 to 400 °C", "optB88-vdW": "125 to 400 °C", "RPBE": "175 to 400 °C"}}}